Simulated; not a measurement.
{"formula": "RbLiGa2Cl8", "space_group": "R-3", "property": "Bader charges", "method": {"name": "r²SCAN+rVV10, with Bader's analysis of the density", "program": "our DFT code", "known_error": "In our tests on over 100 crystals, our DFT code's and VASP's mean charges of an element differed by 0.01 e in the median, and by about 0.3 e at most, in perchlorates, where our DFT code's match a calculation with all the electrons."}, "notes": ["A Bader charge is not an oxidation state: in a salt it's usually smaller, and in an alloy it also counts how the atoms share the space.", "Our own script averages the atoms' charges, and gives any maximum of the density on a bond between two like atoms of a non-metal or metalloid to those atoms.", "The remaining notes are on the crystal's structure and ground state.", "The gap of a halide in r²SCAN+rVV10 is typically 25 to 35% too narrow, by our tests."], "values": {"mean_charges_e": {"Rb": 0.89, "Li": 0.92, "Ga": 1.65, "Cl": -0.64}, "mean_basin_volumes_Å3": {"Rb": 28.5, "Li": 3.8, "Ga": 10.9, "Cl": 30.7}}, "structure": {"cell": {"a": 6.238, "c": 26.666}, "sites": [["Rb", "3a", 0, 0, 0], ["Li", "3b", 0, 0, 0.5], ["Ga", "6c", 0, 0, 0.2471], ["Cl", "6c", 0, 0, 0.329], ["Cl", "18f", 0.0004, 0.3294, 0.8898]], "relaxed_in": "r²SCAN+rVV10", "starting_structure": "a calculated one from the Alexandria database"}, "ground_state": {"method": "r²SCAN+rVV10", "program": "our DFT code", "energy_above_hull_meV_per_atom": 0, "magnetic_order": "none"}, "run_times": {"this_property": ["Our DFT code, r²SCAN+rVV10 single point with Bader charges (12 atoms, 196 k-points): 13 s on 16 vCPUs (Intel Xeon)."]}}